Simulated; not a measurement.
{"formula": "Y2CuAl3", "space_group": "P6_3/mmc", "property": "Bader charges", "method": {"name": "r²SCAN, with Bader's analysis of the density", "program": "our DFT code", "known_error": "In our tests on over 100 crystals, our DFT code's and VASP's mean charges of an element differed by 0.01 e in the median, and by about 0.3 e at most, in perchlorates, where our DFT code's match a calculation with all the electrons."}, "notes": ["A Bader charge is not an oxidation state: in a salt it's usually smaller, and in an alloy it also counts how the atoms share the space.", "Our own script averages the atoms' charges, and gives any maximum of the density on a bond between two like atoms of a non-metal or metalloid to those atoms.", "Electrons between the atoms, as in an electride, count as an atom's unless the density has a maximum there."], "values": {"mean_charges_e": {"Y": 1.39, "Cu": -1.28, "Al": -0.5}, "mean_basin_volumes_Å3": {"Y": 16.8, "Cu": 21.2, "Al": 20.2}}, "structure": {"cell": {"a": 5.542, "c": 8.671}, "sites": [["Y", "4f", "1/3", "2/3", 0.0684], ["Cu", "2a", 0, 0, 0], ["Al", "6h", 0.8332, 0.6664, 0.25]], "relaxed_in": "r²SCAN", "starting_structure": "a calculated one from the Alexandria database"}, "ground_state": {"method": "r²SCAN", "program": "our DFT code", "energy_above_hull_meV_per_atom": 33, "magnetic_order": "none"}, "run_times": {"this_property": ["Our DFT code, r²SCAN single point with Bader charges (12 atoms, 486 k-points): 41 s on 4 vCPUs (Intel Xeon)."]}}